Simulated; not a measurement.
{"formula": "Pb2VOF6", "space_group": "C2/c", "property": "Bader charges", "method": {"name": "r²SCAN+U (U = 1 eV on V), with Bader's analysis of the density", "program": "our DFT code", "known_error": "In our tests on over 100 crystals, our DFT code's and VASP's mean charges of an element differed by 0.01 e in the median, and by about 0.3 e at most, in perchlorates, where our DFT code's match a calculation with all the electrons."}, "notes": ["Sites are numbered by element in the order of the structure's list, and are given only where an element's atoms differ by 0.05 e or more.", "A Bader charge is not an oxidation state: in a salt it's usually smaller, and in an alloy it also counts how the atoms share the space.", "Our own script averages the atoms' charges, and gives any maximum of the density on a bond between two like atoms of a non-metal or metalloid to those atoms.", "The values leave out spin–orbit coupling.", "The remaining notes are on the crystal's structure and ground state.", "In our tests on five chlorides and bromides, the gap in r²SCAN with a U was up to 1.5 eV too narrow. We have tested no fluoride, whose gap may be several eV too narrow.", "r²SCAN+U can choose the wrong magnetic order, or give one to a crystal that really has none.", "A U can give moments to a compound with one d electron that really has none, as it does the metal SrVO₃, and VO₂, whose ions really pair."], "caution": "The crystal's structure or ground state is in some doubt; see the notes after the results.", "values": {"mean_charges_e": {"Pb": 1.64, "V": 2.25, "O": -0.92, "F": -0.77}, "charges_of_unlike_sites_e": {"F1": -0.8, "F2": -0.79, "F3": -0.77, "F4": -0.74, "F5": -0.76, "F6": -0.77, "F7": -0.76}, "mean_basin_volumes_Å3": {"Pb": 20.8, "V": 7.2, "O": 16.6, "F": 13.6}}, "structure": {"cell": {"a": 5.668, "b": 15.915, "c": 13.057, "beta": 92.11}, "sites": [["Pb", "8f", 0.2048, 0.0134, 0.127], ["Pb", "8f", 0.2247, 0.328, 0.1416], ["V", "8f", 0.2127, 0.3266, 0.5902], ["O", "8f", 0.1521, 0.1007, 0.3438], ["F", "4e", 0, 0.419, 0.25], ["F", "4e", 0, 0.9181, 0.25], ["F", "8f", 0.0418, 0.2244, 0.4901], ["F", "8f", 0.1033, 0.333, 0.8704], ["F", "8f", 0.111, 0.3929, 0.472], ["F", "8f", 0.1208, 0.0575, 0.9524], ["F", "8f", 0.2449, 0.2689, 0.3222]], "relaxed_in": "r²SCAN+U (U = 1 eV on V)", "starting_structure": "a measured one from the Crystallography Open Database"}, "ground_state": {"method": "r²SCAN+U", "program": "our DFT code", "energy_above_hull_meV_per_atom": 0, "magnetic_order": "ferromagnetic", "kind_of_order_is_decided_in_this_method": false}, "notes_on_the_results": {"notes": ["The remaining notes are on the crystal's structure and ground state.", "The magnetic order is undecided, since the lowest states are too close to rank with confidence.", "The gap depends on the order: in r²SCAN+U and on the same k-points, another state, with opposed spins and no net moment, has a gap that is 0.11 eV wider."]}, "run_times": {"this_property": ["Our DFT code, r²SCAN+U single point with Bader charges (40 atoms, 80 k-points, spin-polarised): 1.7 min on 16 vCPUs (AMD EPYC)."]}}